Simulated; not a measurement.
{"material": "amorphous Zr₃₉Hf₃₅Ti₁₇La₉ oxide", "nominal_atomic_percent": {"Hf": 11.84, "La": 3.05, "O": 66.16, "Ti": 5.75, "Zr": 13.2}, "how_its_cells_were_made": "The learned potential PET-MAD-S 1.6 cooled 6 melts of about 100 atoms (starting temperature 4200 to 4500 K) at 92 to 99 K/ps, with its pressure corrected to DFT's, to 45% of their starting temperature, and then to 300 K in a few ps. VASP, in r²SCAN+rVV10 without spin, then relaxed each glass's atoms and volume at 0 K. Springs kept the hot anions from pairing. So fast a quench leaves more disorder than a real glass has, and the composition may really crystallise or unmix.", "cell": "Number 6 of 6. One cell's values scatter about the glass's.", "atoms_in_the_cell": {"Hf": 12, "La": 2, "O": 67, "Ti": 6, "Zr": 14}, "structure": {"method": "A learned potential's quench, last relaxed in r²SCAN+rVV10 by our DFT code.", "cubic_cell_side_angstrom": 10.794, "positions_angstrom": {"Hf": [[8.62, 4.3, 4.34], [8.43, 7.91, 8.74], [9.51, 7.08, 2.89], [8.22, 5.06, 10.65], [2.87, 2.23, 2.61], [10.25, 3.78, 1.66], [8.83, 1.25, 6.87], [10.68, 1.19, 3.86], [3.5, 8.69, 9.88], [6.07, 2.93, 9.15], [3.38, 4.63, 6.98], [10.21, 9.07, 5.59]], "La": [[5.24, 0.11, 1.27], [5.87, 1.67, 5.04]], "O": [[9.57, 2.77, 3.37], [1.67, 7.95, 9.38], [5.32, 6.7, 5.12], [7.43, 6.87, 10.19], [5.03, 5.35, 2.79], [7.13, 0.34, 6.43], [9.52, 0.25, 2.4], [1.79, 0.55, 7.36], [9.99, 3.07, 7.91], [6.58, 2.16, 0.25], [9.62, 6.06, 0.96], [4.59, 3.92, 5.38], [4.17, 2.79, 9.81], [5.34, 1.48, 7.96], [3.58, 8.96, 1.12], [7.28, 9.44, 8.71], [1.0, 10.32, 1.33], [4.92, 2.12, 2.68], [6.71, 3.59, 3.76], [0.73, 4.53, 0.27], [9.23, 3.09, 0.06], [2.55, 6.13, 0.55], [6.07, 4.73, 10.69], [9.7, 5.88, 9.06], [1.6, 2.31, 9.49], [0.03, 7.41, 4.44], [7.3, 5.16, 5.87], [8.5, 8.53, 4.44], [2.37, 6.9, 3.17], [2.79, 6.34, 5.97], [2.33, 5.07, 8.65], [7.56, 4.32, 8.79], [2.11, 10.48, 9.71], [9.12, 7.66, 6.8], [3.16, 0.14, 3.07], [7.96, 4.33, 1.76], [9.16, 0.07, 4.86], [4.71, 10.43, 9.69], [6.6, 10.76, 3.29], [1.54, 4.15, 6.07], [4.66, 7.1, 9.64], [10.38, 5.18, 3.19], [3.13, 8.94, 4.51], [6.9, 6.83, 7.73], [5.09, 4.66, 8.14], [9.87, 10.2, 7.4], [3.03, 1.29, 0.76], [0.38, 7.94, 1.54], [8.16, 2.83, 5.86], [7.93, 10.64, 0.39], [7.86, 1.6, 8.74], [3.11, 2.67, 7.32], [1.87, 1.78, 4.38], [0.74, 10.04, 4.13], [10.27, 0.58, 10.29], [10.0, 5.05, 5.69], [2.2, 4.35, 3.31], [3.63, 3.85, 1.31], [8.55, 8.67, 1.99], [10.67, 1.62, 5.88], [1.25, 8.94, 6.55], [3.9, 8.95, 7.79], [10.07, 8.57, 9.82], [7.92, 6.2, 3.78], [5.96, 8.78, 6.13], [4.28, 0.17, 5.98], [0.83, 2.19, 1.81]], "Ti": [[1.29, 0.98, 0.23], [3.19, 5.56, 2.24], [8.46, 1.39, 10.43], [5.94, 6.04, 9.13], [8.22, 10.08, 3.34], [5.73, 5.0, 4.58]], "Zr": [[0.79, 9.64, 8.36], [1.15, 5.62, 4.68], [9.86, 9.7, 0.78], [2.17, 9.03, 2.6], [9.04, 4.75, 7.44], [1.04, 2.56, 7.22], [2.58, 4.07, 10.3], [7.3, 7.3, 5.68], [3.98, 8.02, 5.98], [3.4, 1.2, 8.78], [5.8, 10.18, 7.68], [0.56, 6.65, 10.65], [5.95, 3.71, 1.75], [2.48, 10.79, 5.28]]}}, "density": {"method": "The volume that VASP's r²SCAN+rVV10 gave after the learned potential's quench.", "known_error": "It was 4% from the measured density (root mean square) in 45 oxide glasses and dense films.", "g_per_cm3": 6.67}, "thermal_conductivity": {"method": "Calculated by the harmonic theory of Allen and Feldman, in r²SCAN+rVV10 without spin, by our plane-wave PAW DFT code. That relaxed the cell's atoms again at its volume, to 0.003 eV/Å, and found its force constants by perturbation theory, at 500 eV and Γ. They were interpolated to 4×4×4 wavevectors, with the long-ranged forces of the Born charges. A mode's diffusivity sums its couplings to the others by the heat flux, and we gave that sum's delta function a Gaussian's standard deviation of 1.1 meV, which is four spacings of the lower half of the modes. The modes have Bose–Einstein statistics, and the structure is frozen at every temperature. Anharmonicity, the long free paths of sound waves, any electrons' heat and a film's interfaces are left out.", "known_error": "It usually reads low, and it failed its check on films. For about 55 bulk oxide glasses at room temperature, it gave a median 0.8 of the measured value, and 0.65 to 1.1 for eight in ten. About a quarter of those were measured as diffusivities, which we multiplied by our own heat capacities. For 19 oxide and nitride films the median was 0.8 too, but that range was 0.5 to 1.6, and it predicted the changes between one laboratory's films no better than assuming none. In–Zn and In–Ga–Zn oxides read 0.45 to 0.75, and no oxide of Hf or Zr could be checked. Other temperatures are nearly unchecked, and the cold values can be much lower still, as Si₃N₄'s was at 100 K.", "cautions": ["Some of these results are doubtful; see the notes after them."], "at_300_k_w_per_m_k": 0.92, "along_x_y_and_z_at_300_k_w_per_m_k": [0.897, 0.931, 0.932], "by_temperature_w_per_m_k": {"100 K": 0.425, "150 K": 0.609, "200 K": 0.748, "250 K": 0.848, "300 K": 0.92, "400 K": 1.01, "500 K": 1.06, "600 K": 1.09}, "notes_on_the_results": {"cautions": ["In this cell, the Bragg reflections are near or over our limit for a glass, so there may be some crystalline order."]}}, "dielectric_response": {"method": "Perturbation theory in r²SCAN+rVV10 by our DFT code, on a shifted 2×2×2 mesh, with the ions' part from the harmonic modes at Γ. One soft mode can dominate that part in a cell.", "known_error": "These weren't themselves checked against measurements. In 356 oxide cells both constants were a median 2% above those of a method in VASP, whose static constant erred by about 25% against measured oxides. That one was 1.6 to 1.8 times too high for five of nine films with much La or Zr, and only 0.4 to 0.6 of the four highest measured constants, those of Nb₂O₅, SrTa₂O₆, LaLuO₃ and a bismuth borate.", "electronic_dielectric_constant": 4.63, "static_dielectric_constant": 24.6, "mean_born_charges_e": {"Hf": 5.08, "La": 4.39, "O": -2.54, "Ti": 4.67, "Zr": 5.18}}, "run_times": ["r²SCAN+rVV10 relaxation, perturbation theory with a field and Allen–Feldman sums in our DFT code (101 atoms): 742 s on 16 vCPUs (AMD EPYC)."]}